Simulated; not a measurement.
{"subject": "A step of wet etching: the Ga–As bond of Ga(OH)₂(H₂O)–AsH₂, attacked in water by H₃PO₄, with no further water molecules", "context": "The cluster is a free molecule that stands for one site of GaAs, with no lattice to hold it. A metal starts with at most four neighbours here, fewer than it has in many solids, and so may react far more easily than its film. Its levels include its uptake of water, which is taken to be fast, so they aren't like for like with a nonmetal's. It can take up only the case's own few waters, which it shares with any second metal, so it may still have too few. The etchant is met in hot phosphoric acid. Clusters and etchants are crossed systematically, so this needn't be a workable etch, and one step's rate isn't a film's etch rate.", "cluster_smiles": "[OH][Ga:1]([OH])(<-[OH2])[AsH2:2]", "etchant_smiles": "[OH:3]P(O)(O)=O", "numbered_atoms": "1 is the centre, 2 leaves it, and 3 or an atom like it attacks. Protons on N, O, S and halogens are free to move, so the names are of the starting forms.", "total_charge": 0, "method": {"search": "A learned potential (OrbMol-v2), with a correction for the solvent that we fitted to DFT, searched at random for the complexes, intermediates and saddles, with protons passing directly or by way of the other molecules. It kept only paths on which the named etchant breaks the named bond, though a water may bind the centre too, and which leave the cluster's other bonds whole. So an attack by another of the molecules, on another bond or on a capping group may be faster. Most of that search ran on a quicker network that we taught to copy the potential, which then refined the lowest. A second search tried more of the waters on each metal, and other ways of sharing them and their protons, at the minima and saddles of the likelier paths, and a third did so again at those that then seemed to decide the barrier. DFT converged those that seemed clearly lower, and ωB97M-V chose among them. B3LYP-D4 binds each of a metal's ligands about 10 kJ/mol more weakly than ωB97M-V. That, and its liking for H₃O⁺, were then allowed for in choosing those forms, the paths and the side wells. All structures are closed shells, so no path by way of radicals, or of the solid's own electrons and holes, was searched.", "structures_and_vibrations": "B3LYP-D4 in PySCF, in a C-PCM continuum of water with SMD's radii (but at least 2 Å for metals), then converged the lowest candidates, followed each saddle downhill to both its ends by relaxations in short steps, and gave the vibrations, by differences of its forces. Its basis is def2-SVP on H to F, and def2-TZVP on heavier atoms without the main groups' f functions, with diffuse functions on N, chalcogens and halogens. Every structure, vibration and energy here is from DFT or beyond. ", "energies": "Final energies are single points by PySCF, in the def2-TZVPD basis with density fitting, in SMD's continuum of water at 25 °C, with SMD18's radii for Br and I and at least 2 Å for each metal. Elements past Kr have def2's scalar-relativistic core potentials, and there is no other relativity, no spin–orbit coupling and no counterpoise correction. The second continuum is C-PCM, with 1.2 times the van der Waals radii (1.32 Å for H, and at least 2.4 Å for metals) and no surface tensions. The values in a vacuum are on the same structures. There most ions with two or more negative charges don't bind their last electrons, which only the basis holds in. CCSD(T) is a composite estimate of its basis limit in a vacuum, with ωB97M-V's solvation energy added: Hartree–Fock in quadruple zeta, MP2's correlation extrapolated from triple and quadruple zeta (both by PySCF), and Psi4's DLPNO-CCSD(T) less its local MP2 in triple zeta, with its normal cut-offs, but for a tight one on pairs and looser ones on triples. The bases are jun-cc-pV(n+d)Z for H, B to F and Al to Cl, cc-pwCVnZ for the d block, and aug-cc-pwCVnZ less its highest diffuse shell for the heavier p block, with core potentials from Cu on. The d block's outer cores and the heavier p block's d shells are correlated, and other cores are frozen. On 14 small reactions of ours, the local approximation was 0.014 eV (0.6% of their mean size) from canonical CCSD(T) on average, and at most 0.04 eV (3%), and bound every complex a little too weakly.", "charges_and_bond_orders": "Charges, Wiberg's bond orders (both in intrinsic atomic orbitals) and frontier levels are ωB97M-V's in SMD. Atoms are numbered by their lines in that point's own structure, and angles are in degrees.", "free_energies": "A free energy adds to each method's energy the zero-point and thermal terms of a rigid rotor and harmonic oscillator, with Grimme's free-rotor entropy for soft modes, at 1 mol/L. Each state is the lowest arrangement that was found for it, with no symmetry number or entropy of conformers, so values are for one bond. Changes of conformer and of hydrogen bonds, the moves of protons away from an intermediate's centre or within the reactants' and products' complexes, and a metal's uptake of water are all taken to be fast.", "barriers_and_rates": "The barrier is the largest rise in free energy along the path, from the separate reactants, their complex, or any intermediate that is reached before that rise's top. B3LYP-D4, with estimated thermal terms, judges which minima off the path are so reached. But where such a minimum seemed deep enough to raise the barrier, and its way in lay within about 30 kJ/mol of that top, ωB97M-V at 25 °C settles it for all methods. Every method's barrier is along the path that is lowest by ωB97M-V, which needn't be its own lowest. Rates are Eyring's, with no tunnelling or recrossing. The continuum is that of pure water at 25 °C at every temperature, which is a rough stand-in for a hot or concentrated bath, and its own entropy is counted in the energy. Bringing molecules together costs a gas's entropy here, so a barrier from the separate reactants probably grows too fast with temperature, by roughly 15 kJ/mol in 100 K, and these rates give no reliable activation energy."}, "known_errors": "These calculations missed their check against measurements, in every method. On 31 measured rates of molecules in water, ωB97M-V's barriers are 13 kJ/mol (17%) off on average, which is over a hundredfold in rate. It orders 49 of 53 clearly different pairs of molecules' rates rightly, but its differences are about as far off as the measured ones are large. Against 19 etch rates of Si, Ge and their compounds, each taken as one site's barrier, it's 27 kJ/mol (30%) off, and orders only 16 of 21 clear pairs rightly, so it doesn't predict selectivities. Its 22 activation energies are 30 kJ/mol (51%) too low on average. No molecule tested an oxidation, fluoride's attack on Si, or any bond of Si or Ge but Si–O, and nothing tested HfO₂, ZrO₂, a low-k film or any III–V compound but AlN. For metals, ωB97M-V's barriers are 15 kJ/mol (29%) too low on average for eight exchanges on dissolved Al and Ga. Against nine etch rates of metals' oxides they are 44 (54%) too low, and order only 8 of 14 clear pairs rightly. In our own tests, three new searches in place of the one, with an earlier and less thorough way of following them up, moved 102 barriers by 4 kJ/mol (6%) on average, 13 of them by over 10, and by at most 26. Converging and vibrating the structures again in a triple-zeta basis on every atom moved 21 smaller cases' barriers by 1.2 kJ/mol (1.4%) on average, and by at most 4. The forces leave out the grid's response. Adding it, on a finer grid, moved 34 structures' free energies by 0.3 kJ/mol on average (0.4% of a typical barrier), and by at most 3.", "separate_reactants": {"about": "The zero of every level is the cluster alone at 1 mol/L, and the etchant together with its waters at 1 mol/L, each in the continuum. Its metal has taken up no more water there, so the other levels include any that it then binds.", "cluster": {"centre": "Ga2", "centre's_charge": 1.08, "centre's_neighbours": [{"atoms": "Ga2–As5", "group": "AsH₂, which leaves", "length_ang": 2.428, "bond_order": 0.95, "charge": -0.14}, {"atoms": "Ga2–O1", "group": "OH", "length_ang": 1.856, "bond_order": 0.68, "charge": -0.94, "hydrogen_bonds_accepted": 0, "angle_from_the_leaving_atom": 122}, {"atoms": "Ga2–O3", "group": "OH₂", "length_ang": 2.097, "bond_order": 0.33, "charge": -0.68, "hydrogen_bonds_accepted": 0, "angle_from_the_leaving_atom": 106}, {"atoms": "Ga2–O4", "group": "OH", "length_ang": 1.854, "bond_order": 0.68, "charge": -0.94, "hydrogen_bonds_accepted": 0, "angle_from_the_leaving_atom": 123}], "highest_filled_eV": -8.891, "lowest_empty_eV": 0.555}, "etchant_with_its_waters": {"molecules": "H₃PO₄", "highest_filled_eV": -11.412}}, "mechanism": "binding first: the metal takes a new group, beside its waters or in place of one, and the bond breaks afterwards", "lowest_path_found": [{"point": "the reactants' complex", "molecules": "AsGaH₇O₃⁺ + H₂PO₄⁻", "free_energy_at_25_C_kJ_per_mol": {"ωB97M-V": -30.8, "PBE0-D3(BJ)": -41.8, "r²SCAN-D4": -41.3, "LC-ωPBE-D3(BJ)": -32.7, "ωB97M-V in C-PCM": -26.4}, "energy_without_thermal_terms_by_ωB97M-V_kJ_per_mol": -94.6, "centre": "Ga2", "centre's_charge": 1.08, "centre's_neighbours": [{"atoms": "Ga2–As5", "group": "AsH₂, which leaves", "length_ang": 2.409, "bond_order": 1.04, "charge": -0.05}, {"atoms": "Ga2–O1", "group": "OH₂", "length_ang": 1.979, "bond_order": 0.45, "charge": -0.7, "hydrogen_bonds_accepted": 0, "angle_from_the_leaving_atom": 114}, {"atoms": "Ga2–O3", "group": "OH", "length_ang": 1.859, "bond_order": 0.65, "charge": -0.86, "hydrogen_bonds_accepted": 1, "angle_from_the_leaving_atom": 132}, {"atoms": "Ga2–O4", "group": "OH₂", "length_ang": 1.991, "bond_order": 0.43, "charge": -0.7, "hydrogen_bonds_accepted": 0, "angle_from_the_leaving_atom": 112}]}, {"point": "saddle 1", "what": "Between the two ends of its descents, Ga2–O10 forms.", "unstable_mode_per_cm": "69i", "that_mode_mostly_changes": ["Ga2–O10"], "free_energy_at_25_C_kJ_per_mol": {"ωB97M-V": 0.1, "PBE0-D3(BJ)": -3.9, "r²SCAN-D4": -6.6, "LC-ωPBE-D3(BJ)": 1.4, "ωB97M-V in C-PCM": 5.7}, "energy_without_thermal_terms_by_ωB97M-V_kJ_per_mol": -63.7, "centre": "Ga2", "centre's_charge": 1.06, "centre's_neighbours": [{"atoms": "Ga2–As5", "group": "AsH₂, which leaves", "length_ang": 2.408, "bond_order": 1.01, "charge": -0.06}, {"atoms": "Ga2–O1", "group": "OH₂", "length_ang": 1.972, "bond_order": 0.45, "charge": -0.7, "hydrogen_bonds_accepted": 0, "angle_from_the_leaving_atom": 120}, {"atoms": "Ga2–O3", "group": "OH", "length_ang": 1.859, "bond_order": 0.66, "charge": -0.87, "hydrogen_bonds_accepted": 1, "angle_from_the_leaving_atom": 135}, {"atoms": "Ga2–O4", "group": "OH₂", "length_ang": 2.069, "bond_order": 0.36, "charge": -0.67, "hydrogen_bonds_accepted": 0, "angle_from_the_leaving_atom": 104}, {"atoms": "Ga2–O10", "group": "O(P)", "length_ang": 2.887, "bond_order": 0.12, "charge": -1.08, "hydrogen_bonds_accepted": 0, "angle_from_the_leaving_atom": 82}]}, {"point": "intermediate 1", "what": "an intermediate with the bond whole, and a new group other than water on the metal", "molecules": "AsGaH₇PO₆ + H₂O", "free_energy_at_25_C_kJ_per_mol": {"ωB97M-V": -48.4, "PBE0-D3(BJ)": -58.2, "r²SCAN-D4": -57.5, "LC-ωPBE-D3(BJ)": -50.9, "ωB97M-V in C-PCM": -53.8}, "energy_without_thermal_terms_by_ωB97M-V_kJ_per_mol": -110.9, "centre": "Ga2", "centre's_charge": 1.07, "centre's_neighbours": [{"atoms": "Ga2–As5", "group": "AsH₂, which leaves", "length_ang": 2.409, "bond_order": 1.02, "charge": -0.07}, {"atoms": "Ga2–O1", "group": "OH₂", "length_ang": 1.986, "bond_order": 0.42, "charge": -0.7, "hydrogen_bonds_accepted": 0, "angle_from_the_leaving_atom": 116}, {"atoms": "Ga2–O4", "group": "OH", "length_ang": 1.879, "bond_order": 0.61, "charge": -0.87, "hydrogen_bonds_accepted": 1, "angle_from_the_leaving_atom": 126}, {"atoms": "Ga2–O10", "group": "O(P)", "length_ang": 1.921, "bond_order": 0.53, "charge": -0.97, "hydrogen_bonds_accepted": 0, "angle_from_the_leaving_atom": 116}]}, {"point": "saddle 2", "what": "Between the two ends of its descents, H12 moves from O6 to O3, H14 moves from O4 to O8 and H18 moves from O3 to As5.", "unstable_mode_per_cm": "1070i", "that_mode_mostly_changes": ["O3–H18", "As5–H18"], "free_energy_at_25_C_kJ_per_mol": {"ωB97M-V": 25.8, "PBE0-D3(BJ)": 4.9, "r²SCAN-D4": 3.4, "LC-ωPBE-D3(BJ)": 6.5, "ωB97M-V in C-PCM": 31.8}, "energy_without_thermal_terms_by_ωB97M-V_kJ_per_mol": -23.9, "centre": "Ga2", "centre's_charge": 1.15, "centre's_neighbours": [{"atoms": "Ga2–As5", "group": "AsH₃, which leaves", "length_ang": 2.428, "bond_order": 0.81, "charge": 0.12}, {"atoms": "Ga2–O1", "group": "OH", "length_ang": 1.838, "bond_order": 0.71, "charge": -0.93, "hydrogen_bonds_accepted": 0, "angle_from_the_leaving_atom": 124}, {"atoms": "Ga2–O4", "group": "OH", "length_ang": 1.883, "bond_order": 0.6, "charge": -0.88, "hydrogen_bonds_accepted": 1, "angle_from_the_leaving_atom": 114}, {"atoms": "Ga2–O10", "group": "O(P)", "length_ang": 1.938, "bond_order": 0.48, "charge": -0.98, "hydrogen_bonds_accepted": 0, "angle_from_the_leaving_atom": 103}], "other_changing_bonds": [{"atoms": "O3–H18", "length_ang": 1.326, "bond_order": 0.32}, {"atoms": "O4–H14", "length_ang": 1.54, "bond_order": 0.18}, {"atoms": "As5–H18", "length_ang": 1.708, "bond_order": 0.61}, {"atoms": "O8–H14", "length_ang": 1.032, "bond_order": 0.64}]}, {"point": "intermediate 2", "what": "an intermediate with the bond whole, and a new group other than water on the metal", "molecules": "AsGaH₇PO₆ + H₂O", "free_energy_at_25_C_kJ_per_mol": {"ωB97M-V": -21.5, "PBE0-D3(BJ)": -30.0, "r²SCAN-D4": -29.9, "LC-ωPBE-D3(BJ)": -39.9, "ωB97M-V in C-PCM": 2.3}, "energy_without_thermal_terms_by_ωB97M-V_kJ_per_mol": -79.8, "centre": "Ga2", "centre's_charge": 1.2, "centre's_neighbours": [{"atoms": "Ga2–As5", "group": "AsH₃, which leaves", "length_ang": 2.452, "bond_order": 0.75, "charge": 0.44}, {"atoms": "Ga2–O1", "group": "OH", "length_ang": 1.859, "bond_order": 0.64, "charge": -0.88, "hydrogen_bonds_accepted": 1, "angle_from_the_leaving_atom": 114}, {"atoms": "Ga2–O4", "group": "OH", "length_ang": 1.844, "bond_order": 0.67, "charge": -0.88, "hydrogen_bonds_accepted": 1, "angle_from_the_leaving_atom": 115}, {"atoms": "Ga2–O9", "group": "O(P)", "length_ang": 1.896, "bond_order": 0.54, "charge": -0.98, "hydrogen_bonds_accepted": 0, "angle_from_the_leaving_atom": 105}], "imaginary_modes_counted_as_real_per_cm": ["66i"]}, {"point": "held point 1", "what": "No lower saddle was found for this part, in which Ga2–As5 breaks. In its place this is the structure relaxed with Ga2–As5 held apart, from which DFT falls to the bonded side when it's let go.", "force_left_on_that_bond_eV_per_ang": 0.09, "free_energy_at_25_C_kJ_per_mol": {"ωB97M-V": -8.5, "PBE0-D3(BJ)": -4.7, "r²SCAN-D4": -10.1, "LC-ωPBE-D3(BJ)": -14.2, "ωB97M-V in C-PCM": -0.9}, "energy_without_thermal_terms_by_ωB97M-V_kJ_per_mol": -58.0, "centre": "Ga2", "centre's_charge": 1.42, "centre's_neighbours": [{"atoms": "Ga2–As5", "group": "AsH₃, which leaves", "length_ang": 4.007, "bond_order": 0, "charge": 0.11}, {"atoms": "Ga2–O1", "group": "OH", "length_ang": 1.84, "bond_order": 0.66, "charge": -0.88, "hydrogen_bonds_accepted": 1, "angle_from_the_leaving_atom": 97}, {"atoms": "Ga2–O3", "group": "OH₂", "length_ang": 1.967, "bond_order": 0.42, "charge": -0.66, "hydrogen_bonds_accepted": 0, "angle_from_the_leaving_atom": 159}, {"atoms": "Ga2–O4", "group": "OH", "length_ang": 1.809, "bond_order": 0.76, "charge": -0.91, "hydrogen_bonds_accepted": 0, "angle_from_the_leaving_atom": 65}, {"atoms": "Ga2–O10", "group": "O(P)", "length_ang": 1.875, "bond_order": 0.55, "charge": -0.98, "hydrogen_bonds_accepted": 0, "angle_from_the_leaving_atom": 69}]}, {"point": "the products' complex", "molecules": "GaH₆PO₇ + AsH₃", "free_energy_at_25_C_kJ_per_mol": {"ωB97M-V": -20.1, "PBE0-D3(BJ)": -18.4, "r²SCAN-D4": -22.5, "LC-ωPBE-D3(BJ)": -26.4, "ωB97M-V in C-PCM": -13.2}, "energy_without_thermal_terms_by_ωB97M-V_kJ_per_mol": -70.6, "centre": "Ga2", "centre's_charge": 1.41, "centre's_neighbours": [{"atoms": "Ga2–As5", "group": "AsH₃, which leaves", "length_ang": 4.218, "bond_order": 0, "charge": 0.13}, {"atoms": "Ga2–O1", "group": "OH", "length_ang": 1.819, "bond_order": 0.74, "charge": -0.93, "hydrogen_bonds_accepted": 0}, {"atoms": "Ga2–O3", "group": "OH", "length_ang": 1.816, "bond_order": 0.74, "charge": -0.92, "hydrogen_bonds_accepted": 0}, {"atoms": "Ga2–O4", "group": "OH₂", "length_ang": 1.983, "bond_order": 0.41, "charge": -0.7, "hydrogen_bonds_accepted": 0}, {"atoms": "Ga2–O10", "group": "O(P)", "length_ang": 1.885, "bond_order": 0.53, "charge": -0.97, "hydrogen_bonds_accepted": 0}]}], "barrier": {"at_25_C_kJ_per_mol": {"ωB97M-V": 74.2, "PBE0-D3(BJ)": 63.1, "r²SCAN-D4": 60.9, "LC-ωPBE-D3(BJ)": 57.5, "ωB97M-V in C-PCM": 85.6}, "range_over_the_methods_kJ_per_mol": 28.1, "that_range_as_percent_of_ωB97M-V's_barrier": 38, "by_ωB97M-V_it_runs": "from intermediate 1 to saddle 2", "its_parts_by_ωB97M-V_kJ_per_mol": {"energy_in_a_vacuum": 121.2, "the_continuum": -34.2, "zero_point_energy": -14.8, "thermal_enthalpy": -1.3, "minus_T_times_entropy": 3.3}, "the_same_rise_by_the_structures'_B3LYP-D4_kJ_per_mol": 67.7}, "rates": [{"celsius": 25, "barrier_by_ωB97M-V_kJ_per_mol": 74.2, "log10_of_the_rate_per_second_with_1_mol_per_L_of_etchant": {"ωB97M-V": -0.2, "PBE0-D3(BJ)": 1.7, "r²SCAN-D4": 2.1, "LC-ωPBE-D3(BJ)": 2.7, "ωB97M-V in C-PCM": -2.2}}, {"celsius": 80, "barrier_by_ωB97M-V_kJ_per_mol": 74.6, "log10_of_the_rate_per_second_with_1_mol_per_L_of_etchant": {"ωB97M-V": 1.8, "PBE0-D3(BJ)": 3.5, "r²SCAN-D4": 3.8, "LC-ωPBE-D3(BJ)": 4.3, "ωB97M-V in C-PCM": 0.2}}, {"celsius": 160, "barrier_by_ωB97M-V_kJ_per_mol": 75.1, "log10_of_the_rate_per_second_with_1_mol_per_L_of_etchant": {"ωB97M-V": 3.9, "PBE0-D3(BJ)": 5.2, "r²SCAN-D4": 5.5, "LC-ωPBE-D3(BJ)": 5.9, "ωB97M-V in C-PCM": 2.5}}], "net_reaction": {"about": "That bond's reaction with the neutral reagent, between separate molecules in the continuum with no explicit water, each at 1 mol/L but for water, which is pure. Against eight measured equilibria, ωB97M-V's net reactions are 28 kJ/mol (109%) too favourable for the four in which HF replaces a borate's OH, and 6 (47%) off on average for the rest.", "smiles": "O=P(O)(O)O + [OH][Ga]([OH])(<-[OH2])[AsH2] >> O=P(O)(O)[O][Ga]([OH])([OH])<-[OH2] + [AsH3]", "free_energy_at_25_C_kJ_per_mol": {"ωB97M-V": -39.3, "PBE0-D3(BJ)": -33.2, "r²SCAN-D4": -40.7, "LC-ωPBE-D3(BJ)": -42.1, "CCSD(T)": -36.9, "ωB97M-V in C-PCM": -44.6}, "energy_without_thermal_terms_by_ωB97M-V_kJ_per_mol": -46.7}, "other_saddles_or_held_points": {"about": "These are the structures' own B3LYP-D4 energies, with no thermal terms, above the reactants' complex. None is on the paths above.", "list": [{"between": ["intermediate 2", "an intermediate with the bond whole, and no new group other than water on the metal"], "is_a_saddle": true, "energy_kJ_per_mol": 69.5, "changing_bonds_ang": ["Ga–O 2.53"]}, {"between": ["the reactants' complex", "an intermediate with the bond whole, and no new group other than water on the metal"], "is_a_saddle": true, "energy_kJ_per_mol": 76.6, "changing_bonds_ang": ["O–H 1.55", "As–H 1.68", "O–H 1.03", "O–H 1.37"]}]}, "starts_in_the_search": 10798, "series": ["Ga(OH)₂(H₂O) bound to an element of group V, in which what changes is the group that leaves", "M(OH)₂(H₂O)–AsH₂, in which what changes is the element M", "Ga(OH)₂(H₂O)–AsH₂ with each etchant"], "structures_ang": {"the separate cluster": ["O 1.204 1.830 0.206", "Ga 0.105 0.478 -0.433", "O -0.895 -0.061 1.330", "O -1.271 1.436 -1.225", "As 0.986 -1.588 -1.354", "H 2.050 1.479 0.519", "H -0.441 -0.756 1.840", "H -1.039 0.674 1.952", "H -1.886 0.853 -1.692", "H 1.527 -2.030 0.004", "H -0.340 -2.316 -1.146"], "the reactants' complex": ["O 0.967 -0.149 1.586", "Ga -0.548 -1.197 0.862", "O 0.250 -1.558 -0.778", "O -1.724 0.317 0.322", "As -1.605 -2.628 2.486", "O 1.769 1.709 0.020", "P 0.978 1.789 -1.263", "O 1.197 0.469 -2.125", "O -0.502 2.055 -1.107", "O 1.670 2.920 -2.152", "H 1.314 0.622 0.992", "H -0.251 -2.202 -1.301", "H -1.268 1.049 -0.245", "H -2.185 0.757 1.056", "H -2.417 -3.322 1.396", "H -0.469 -3.642 2.390", "H 0.821 0.208 2.477", "H 0.822 -0.354 -1.658", "H 1.181 3.158 -2.959"], "saddle 1": ["O -0.781 1.647 0.276", "Ga -0.972 -0.306 0.478", "O -0.678 -0.786 -1.293", "O -3.025 -0.055 0.430", "As -0.548 -1.347 2.608", "O 3.719 1.063 -0.993", "P 2.164 0.779 -0.738", "O 1.734 -0.021 -2.056", "O 1.496 2.139 -0.721", "O 1.905 -0.074 0.467", "H 0.135 1.944 -0.118", "H -0.758 -1.746 -1.405", "H -3.533 -0.818 0.760", "H -3.399 0.163 -0.443", "H 0.230 -2.482 1.952", "H -1.866 -2.116 2.556", "H 4.281 0.270 -0.962", "H 0.807 -0.389 -1.905", "H -0.911 2.136 1.107"], "intermediate 1": ["O -0.802 1.686 -0.603", "Ga 0.967 0.807 -0.390", "O -2.851 0.290 0.074", "O 1.092 0.928 1.481", "As 2.668 1.488 -1.953", "O 0.429 -3.398 0.363", "P -0.217 -1.952 0.542", "O -1.695 -2.130 0.464", "O 0.268 -1.437 1.953", "O 0.388 -1.020 -0.524", "H -0.970 2.033 -1.496", "H -3.219 0.593 0.919", "H -1.627 1.138 -0.329", "H 1.987 1.151 1.779", "H 1.689 1.383 -3.120", "H 2.351 2.964 -1.723", "H 1.401 -3.419 0.403", "H -2.506 -0.626 0.249", "H 0.648 -0.480 1.910"], "saddle 2": ["O 3.198 -0.839 0.219", "Ga 1.458 -0.348 0.548", "O -2.803 -1.013 -0.147", "O 1.437 1.285 1.486", "As -0.270 -1.907 1.239", "O -1.702 0.903 -1.560", "P -0.326 1.421 -1.306", "O -0.267 2.389 -0.061", "O 0.053 2.305 -2.579", "O 0.776 0.365 -1.121", "H 3.275 -1.791 0.056", "H -2.399 -0.281 -0.715", "H 1.174 1.183 2.413", "H 0.401 2.065 0.657", "H -0.283 -1.950 2.741", "H 0.209 -3.296 0.922", "H -3.104 -1.703 -0.764", "H -1.760 -1.504 0.509", "H 0.934 2.716 -2.537"], "intermediate 2": ["O 0.777 1.051 1.440", "Ga 0.852 0.278 -0.249", "O -2.576 1.212 -0.800", "O 0.029 1.382 -1.477", "As 3.079 -0.515 -0.901", "O -1.423 -3.000 1.469", "P -1.280 -1.579 1.070", "O -2.647 -1.073 0.455", "O -0.162 -1.299 0.031", "O -0.971 -0.661 2.331", "H 0.551 1.993 1.409", "H -2.756 1.962 -0.213", "H -1.635 1.333 -1.102", "H 0.213 1.131 -2.396", "H 4.013 0.564 -1.346", "H 3.071 -1.490 -2.035", "H -2.619 -0.167 -0.003", "H 3.816 -1.221 0.192", "H -0.333 0.099 2.124"], "held point 1": ["O -1.841 -1.003 -0.028", "Ga -0.665 -0.215 -1.203", "O -0.497 -1.547 -2.641", "O -0.925 1.324 -2.118", "As -0.010 3.137 0.893", "O 1.912 -2.347 0.875", "P 1.299 -0.888 1.118", "O -0.069 -1.102 1.885", "O 2.276 -0.121 1.918", "O 0.961 -0.301 -0.274", "H -2.664 -0.505 0.093", "H -0.535 -2.484 -2.376", "H 0.259 -1.454 -3.250", "H -0.247 4.332 1.808", "H -0.433 2.122 1.947", "H 1.466 3.030 1.254", "H -0.760 2.080 -1.528", "H -0.877 -1.115 1.276", "H 1.350 -2.945 0.352"], "the products' complex": ["O -0.983 0.344 3.192", "Ga -0.305 -0.336 1.647", "O -0.258 -2.144 1.480", "O 1.518 0.400 1.384", "As 0.654 -1.758 -2.206", "O 0.822 2.034 -0.509", "P -0.604 1.660 -0.741", "O -0.922 1.211 -2.226", "O -1.503 2.951 -0.573", "O -1.115 0.550 0.194", "H -0.945 -0.299 3.916", "H -2.460 2.818 -0.694", "H 0.124 -2.418 0.632", "H 1.659 -1.734 -1.066", "H -0.077 -2.987 -1.687", "H 1.557 -2.546 -3.144", "H 1.452 1.119 0.674", "H -0.528 0.333 -2.452", "H 1.912 0.801 2.178"]}, "run_times": ["search by a learned potential (OrbMol-v2) plus a model of solvation, 5 runs (11 to 19 atoms): 94 to 1,228 s each on 16 vCPUs (AMD EPYC, Intel Xeon).", "convergence of saddles, with the descents to their ends, by B3LYP-D4 in C-PCM water, in PySCF, 5 runs (19 atoms): 527 to 736 s each on 8 vCPUs (AMD EPYC, Intel Xeon).", "relaxation of the lowest candidates by B3LYP-D4 in C-PCM water, in PySCF, 5 runs (15 to 19 atoms): 332 to 606 s each on 8 vCPUs (AMD EPYC, Intel Xeon).", "vibrations by B3LYP-D4 in C-PCM water, in PySCF, 8 runs (15 to 19 atoms): 239 to 688 s each on 16 vCPUs (AMD EPYC, Intel Xeon).", "def2-TZVPD single points in PySCF, in four functionals in SMD water, and in ωB97M-V also in C-PCM and a vacuum, 13 runs (4 to 19 atoms): 29 to 819 s each on 4 vCPUs (AMD EPYC, Intel Xeon).", "relaxation of the lowest candidates by B3LYP-D4 in C-PCM water, in PySCF, 3 runs (4 to 11 atoms): 17 to 180 s each on 4 vCPUs (AMD EPYC).", "vibrations by B3LYP-D4 in C-PCM water, in PySCF, 3 runs (4 to 11 atoms): 12 to 272 s each on 4 vCPUs (AMD EPYC).", "search by a learned potential (OrbMol-v2) plus a model of solvation, 2 runs (4 to 8 atoms): 15 to 161 s each on 4 vCPUs (AMD EPYC)."]}